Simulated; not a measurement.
{"material": "amorphous La₀.₉Al₀.₁O₀.₉₁N₀.₃₉ on Si", "family": "amorphous insulators on silicon, germanium and other cubic channels", "design": {"channel": "Si", "host": "La", "guest": "Al", "share": 0.1, "nitrogen": 0.3}, "what": "one cell of amorphous La₀.₉Al₀.₁O₀.₉₁N₀.₃₉", "formula": "Al4La36N16O36", "method": "Quenched from the melt with the learned potential PET-MAD, which also gave the vibrations, and relaxed with its cell in r²SCAN (our DFT code). The gap with vibrations is from one snapshot, so its difference from the gap at rest is noisy. A gap is at Γ. It passes over one filled level for every 20 anions, and up to as many empty ones that are spread over fewer than ten atoms. The optical permittivity is from r²SCAN in VASP.", "check_against_measurements": {"summary": "This method failed its check, against internal photoemission from one group on 12 channels and photoemission from seven groups on silicon. Between channels, a change in the insulator's conduction edge over the channel's valence edge was 0.68 eV off (root mean square), where 0.5 was allowed and predicting no change gives 0.70. A change of insulator was 0.69 eV off for electrons, against 0.64, and 0.87 for holes, against 0.92. Without silica, both were about twice as far off as predicting no change. Against internal photoemission, the conduction edges of insulators other than silica lay 0.5 eV too low on silicon, on average, and 0.5 eV too high on germanium. Barriers for holes were 0.7 eV too high on average, and Al₂O₃'s and HfO₂'s on silicon 0.9 to 2.3 eV too high. Nine of the alloy channels weren't compared, SiGe among them. The channel's gap, which the barrier for electrons subtracts, is unchecked, as are the density, the permittivity and the bonds.", "properties": {}}, "caveats": ["By our own rule, a cell is partly crystallised if its cations' strongest Bragg peak is over half a perfect crystal's. Glassy ones have 0.15 to 0.4 of it, and some lie between.", "The hybrid's gaps of these glasses can miss those of real films by about 2 eV either way. Silica's is 9.9 eV against a measured 8.9 (Afanas'ev and Stesmans, 2000)."], "quench_ps": 14.7, "partly_crystallised": false, "density_g_cm3": 5.582, "optical_permittivity_zz": 4.78, "gap_ev": {"r2scan": 2.08, "hse06": 2.764, "dielectric_dependent_pbe0": 3.206, "dielectric_dependent_pbe0_with_vibrations": 3.116}, "cations": {"Al": {"anions_around": 4.0, "median_bond_angstrom": 1.813}, "La": {"anions_around": 5.611, "median_bond_angstrom": 2.462}}, "largest_force_left_ev_angstrom": 0.05, "structure_from_learned_potential": {"lattice_angstrom": [[12.022, 0.0, 0.0], [0.0, 12.022, 0.0], [0.0, 0.0, 12.022]], "sites_fractional": [["La", 0.1167, 0.2903, 0.6237], ["La", 0.6378, 0.2086, 0.9393], ["La", 0.2079, 0.456, 0.2785], ["La", 0.4341, 0.0138, 0.2651], ["La", 0.4304, 0.2991, 0.1155], ["La", 0.7597, 0.6628, 0.5485], ["La", 0.46, 0.1809, 0.5292], ["La", 0.1517, 0.3798, 0.9529], ["N", 0.1334, 0.3505, 0.4473], ["Al", 0.9169, 0.1329, 0.395], ["N", 0.4034, 0.8311, 0.1344], ["O", 0.4167, 0.5265, 0.7815], ["La", 0.4034, 0.3339, 0.7957], ["La", 0.1697, 0.1544, 0.379], ["N", 0.5599, 0.2208, 0.7431], ["N", 0.0549, 0.1992, 0.9989], ["O", 0.5353, 0.3739, 0.5456], ["La", 0.133, 0.8127, 0.257], ["N", 0.8057, 0.5362, 0.2541], ["La", 0.033, 0.9447, 0.5936], ["La", 0.333, 0.0604, 0.7668], ["N", 0.7037, 0.866, 0.6361], ["Al", 0.8562, 0.6733, 0.312], ["O", 0.5621, 0.585, 0.4086], ["O", 0.1469, 0.4439, 0.7521], ["La", 0.5631, 0.9332, 0.0224], ["La", 0.2155, 0.1054, 0.0492], ["O", 0.8434, 0.6729, 0.7139], ["La", 0.9741, 0.5727, 0.7975], ["La", 0.3157, 0.6195, 0.0669], ["O", 0.2027, 0.9593, 0.6746], ["Al", 0.3124, 0.8671, 0.0197], ["O", 0.2961, 0.2267, 0.6547], ["La", 0.554, 0.7334, 0.2491], ["O", 0.2936, 0.1626, 0.2139], ["O", 0.834, 0.0837, 0.0875], ["La", 0.6567, 0.9291, 0.4368], ["La", 0.5282, 0.8091, 0.7034], ["O", 0.3, 0.2318, 0.9211], ["La", 0.5741, 0.5794, 0.8838], ["O", 0.3313, 0.0651, 0.4334], ["O", 0.0889, 0.721, 0.7392], ["O", 0.6019, 0.6082, 0.6662], ["O", 0.8462, 0.2595, 0.3479], ["N", 0.9501, 0.7551, 0.2174], ["O", 0.7895, 0.4478, 0.538], ["N", 0.5703, 0.1043, 0.3864], ["N", 0.5394, 0.1216, 0.0905], ["O", 0.0123, 0.1149, 0.2749], ["O", 0.7435, 0.4793, 0.8668], ["La", 0.6883, 0.4742, 0.1096], ["La", 0.6719, 0.0664, 0.6903], ["O", 0.9233, 0.6284, 0.4388], ["La", 0.9066, 0.1063, 0.9038], ["O", 0.8181, 0.0255, 0.3704], ["N", 0.2806, 0.428, 0.1015], ["O", 0.7841, 0.3135, 0.0367], ["La", 0.4577, 0.5536, 0.5601], ["La", 0.251, 0.6296, 0.7675], ["O", 0.147, 0.5876, 0.9493], ["N", 0.0112, 0.123, 0.5189], ["La", 0.0854, 0.8274, 0.8964], ["O", 0.5388, 0.6061, 0.0774], ["O", 0.9584, 0.9463, 0.8011], ["O", 0.0347, 0.4216, 0.2116], ["O", 0.1723, 0.9054, 0.0661], ["O", 0.5283, 0.3725, 0.9513], ["O", 0.9362, 0.7152, 0.9344], ["O", 0.702, 0.0178, 0.8686], ["O", 0.4752, 0.8531, 0.3912], ["O", 0.9567, 0.4435, 0.9544], ["La", 0.7959, 0.8206, 0.8206], ["La", 0.9437, 0.2544, 0.1508], ["O", 0.3572, 0.9853, 0.9452], ["O", 0.7469, 0.7623, 0.3648], ["N", 0.5956, 0.3469, 0.2173], ["La", 0.9397, 0.4391, 0.4008], ["N", 0.4747, 0.993, 0.6453], ["La", 0.6962, 0.3771, 0.6901], ["La", 0.8396, 0.9237, 0.2032], ["La", 0.6533, 0.4144, 0.3878], ["Al", 0.8376, 0.3702, 0.91], ["N", 0.1796, 0.6352, 0.2079], ["O", 0.1441, 0.8904, 0.4399], ["N", 0.8203, 0.2608, 0.8032], ["N", 0.6442, 0.9087, 0.1979], ["La", 0.9977, 0.5937, 0.1044], ["O", 0.2892, 0.7646, 0.9131], ["O", 0.6103, 0.7748, 0.8773], ["La", 0.6805, 0.1584, 0.2339], ["La", 0.322, 0.8867, 0.5185], ["O", 0.3647, 0.7161, 0.6209]]}, "structure_after_r2scan": {"lattice_angstrom": [[12.248, -0.122, -0.065], [-0.122, 12.064, -0.019], [-0.065, -0.019, 11.898]], "sites_fractional": [["La", 0.1238, 0.2872, 0.6176], ["La", 0.6427, 0.2107, 0.9426], ["La", 0.1983, 0.4557, 0.2794], ["La", 0.4345, 0.0098, 0.2643], ["La", 0.4296, 0.2976, 0.1155], ["La", 0.7523, 0.6642, 0.5476], ["La", 0.4572, 0.1836, 0.5287], ["La", 0.1516, 0.379, 0.9493], ["N", 0.157, 0.3316, 0.4387], ["Al", 0.9206, 0.1307, 0.3972], ["N", 0.4087, 0.8316, 0.1329], ["O", 0.4159, 0.5259, 0.789], ["La", 0.4081, 0.332, 0.7969], ["La", 0.1715, 0.1389, 0.3752], ["N", 0.5599, 0.2193, 0.7448], ["N", 0.0544, 0.199, 0.993], ["O", 0.5276, 0.3755, 0.5505], ["La", 0.1252, 0.817, 0.2516], ["N", 0.7941, 0.5349, 0.2693], ["La", 0.0311, 0.9444, 0.5879], ["La", 0.3341, 0.0595, 0.7686], ["N", 0.6945, 0.8568, 0.6369], ["Al", 0.8533, 0.6763, 0.3126], ["O", 0.551, 0.5882, 0.4092], ["O", 0.1478, 0.4454, 0.7463], ["La", 0.567, 0.936, 0.0249], ["La", 0.2129, 0.1026, 0.0431], ["O", 0.8447, 0.6741, 0.7095], ["La", 0.978, 0.5773, 0.7894], ["La", 0.3148, 0.6189, 0.0692], ["O", 0.192, 0.9543, 0.6934], ["Al", 0.3159, 0.8656, 0.0183], ["O", 0.2985, 0.2226, 0.6586], ["La", 0.5518, 0.7337, 0.249], ["O", 0.2929, 0.1498, 0.2088], ["O", 0.8322, 0.0838, 0.0819], ["La", 0.6541, 0.9296, 0.4377], ["La", 0.5264, 0.8066, 0.7131], ["O", 0.3016, 0.2342, 0.9245], ["La", 0.5742, 0.5793, 0.89], ["O", 0.3347, 0.0606, 0.433], ["O", 0.0966, 0.7178, 0.7296], ["O", 0.6008, 0.6002, 0.6709], ["O", 0.857, 0.2558, 0.3459], ["N", 0.9441, 0.7565, 0.2149], ["O", 0.783, 0.4471, 0.5356], ["N", 0.5726, 0.108, 0.3946], ["N", 0.5438, 0.1242, 0.0917], ["O", 0.0063, 0.1, 0.2737], ["O", 0.7415, 0.4816, 0.8747], ["La", 0.69, 0.4728, 0.1144], ["La", 0.6599, 0.0641, 0.6878], ["O", 0.9198, 0.6333, 0.4406], ["La", 0.9037, 0.112, 0.8945], ["O", 0.8184, 0.0249, 0.3828], ["N", 0.28, 0.4259, 0.1077], ["O", 0.7918, 0.3193, 0.0405], ["La", 0.4532, 0.5527, 0.5655], ["La", 0.2529, 0.6249, 0.769], ["O", 0.1553, 0.5824, 0.9485], ["N", 0.0157, 0.1221, 0.5206], ["La", 0.097, 0.8423, 0.8714], ["O", 0.5405, 0.6037, 0.0863], ["O", 0.9535, 0.9499, 0.7908], ["O", 0.0266, 0.4271, 0.2086], ["O", 0.1769, 0.8994, 0.0595], ["O", 0.5288, 0.3703, 0.9536], ["O", 0.9527, 0.7236, 0.923], ["O", 0.6994, 0.0205, 0.865], ["O", 0.4706, 0.8534, 0.3917], ["O", 0.9604, 0.4502, 0.9458], ["La", 0.7993, 0.8202, 0.8177], ["La", 0.946, 0.2474, 0.1504], ["O", 0.3573, 0.9868, 0.9475], ["O", 0.7474, 0.7653, 0.3635], ["N", 0.5971, 0.3453, 0.2191], ["La", 0.9268, 0.4454, 0.3956], ["N", 0.4697, 0.9872, 0.6508], ["La", 0.6941, 0.3809, 0.6938], ["La", 0.8397, 0.9285, 0.2093], ["La", 0.6414, 0.4218, 0.3916], ["Al", 0.8392, 0.3774, 0.9117], ["N", 0.1761, 0.642, 0.204], ["O", 0.1479, 0.8991, 0.4358], ["N", 0.8182, 0.2686, 0.804], ["N", 0.644, 0.9156, 0.2045], ["La", 0.005, 0.6006, 0.0947], ["O", 0.2973, 0.7634, 0.9098], ["O", 0.6182, 0.7739, 0.8853], ["La", 0.6794, 0.1608, 0.2391], ["La", 0.3232, 0.8845, 0.5195], ["O", 0.3668, 0.7165, 0.6229]]}, "run_times": ["r²SCAN and HSE06 on the channel's crystal in our DFT code (8 atoms): 26 s on 16 vCPUs (Intel Xeon).", "melt, quench and vibrations of the glass with PET-MAD, 6 runs (92 atoms): 1,644 to 2,955 s each on 4 vCPUs (AMD EPYC).", "r²SCAN relaxation of the glass in our DFT code, 6 runs (92 atoms): 288 to 841 s each on 16 vCPUs (AMD EPYC, Intel Xeon).", "levels of the glass in our DFT code, once with HSE06 and twice with dielectric-dependent PBE0, 6 runs (92 atoms): 302 to 746 s each on 16 vCPUs (AMD EPYC, Intel Xeon).", "melt and quench of the insulator on the channel with PET-MAD, 10 runs (208 atoms): 498 to 1,017 s each on 16 vCPUs (AMD EPYC, Intel Xeon).", "r²SCAN relaxation of the stack in our DFT code, 10 runs (208 atoms): 173 to 416 s each on 16 vCPUs (AMD EPYC, Intel Xeon)."]}